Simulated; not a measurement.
{"formula": "MgPtGe2", "space_group": "Cmcm", "property": "electric field gradients and quadrupole couplings", "method": {"name": "r²SCAN", "program": "dft", "known_error": "These runs use's own PAW data, which differ from the ground state's."}, "notes": ["The gradients are for atoms at rest. Vzz is the tensor's principal value of largest size. A coupling is the size of eQVzz/h, for the isotope's tabulated quadrupole moment Q (Stone, IAEA, INDC(NDS)-0833, 2021).", "Spin–orbit coupling is left out, which can move the gradients at and beside Pt. In our tests it moved some heavy elements' by next to nothing, and Bi's in Bi₂Se₃ by over half.", "We haven't compared a gradient at Pt with measurement, so the known error doesn't cover it."], "caution": "Some of these results are doubtful; see the notes after them.", "values": {"sites": {"Mg": {"Vzz_1e21_V_per_m2": 2.34, "asymmetry": 0.98, "isotope": "25Mg", "quadrupole_coupling_size_MHz": 11.2, "highest_NQR_line_MHz": 2.99}, "Pt": {"Vzz_1e21_V_per_m2": -2.09, "asymmetry": 0.65, "Vzz_axis": "along c"}, "Ge": {"Vzz_1e21_V_per_m2": 5.07, "asymmetry": 0.13, "isotope": "73Ge", "quadrupole_coupling_size_MHz": 24.0, "highest_NQR_line_MHz": 4.0}}}, "structure": {"cell": {"a": 3.941, "b": 9.326, "c": 7.608}, "sites": [["Mg", "4c", 0, 0.0777, 0.25], ["Pt", "4c", 0, 0.7909, 0.25], ["Ge", "8f", 0, 0.3632, 0.0425]], "relaxed_in": "r²SCAN", "starting_structure": "a calculated one from the Alexandria database"}, "ground_state": {"method": "r²SCAN", "program": "dft", "energy_above_hull_meV_per_atom": 87, "magnetic_order": "none"}, "notes_on_the_results": {"notes": ["At Pt, a coarser mesh of k-points changes the gradient by 8%.", "By Löwdin's projections in the DFT code, Pt's d orbitals hold 9.04 electrons, and dxy + dx²−y² − (dxz + dyz)/2 − dz² is +0.11, with z along the axis of Vzz. These counts move charge from anions to cations, so they compare only between sites with like neighbours, and to about 0.03 electron. A positive imbalance makes Vzz more positive, but uneven p orbitals, which aren't counted, often outweigh it.", "The gradient at Pt is what is left of large parts that cancel.", "At Mg and Ge, a coarser mesh of k-points may change the gradient by up to a quarter, or by 0.04 × 10²¹ V/m² where it is small.", "Where the asymmetry is near 1, Vzz's sign and axis say little."]}, "run_times": {"this_property": ["r²SCAN single point with electric field gradients (8 atoms, 2,880 k-points): 75 s on 4 vCPUs (Intel Xeon).", "r²SCAN single point with electric field gradients on a coarser k-mesh as a check (8 atoms, 1,512 k-points): 23 s on 4 vCPUs (AMD EPYC).", "r²SCAN single point (8 atoms, 640 k-points): 29 s on 4 vCPUs (AMD EPYC).", "Together these used 8.5 vCPU-minutes."]}}